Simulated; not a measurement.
{"formula": "TiNiSn", "space_group": "F-43m", "property": "relaxed structure and ground state", "method": {"name": "revPBE", "program": "dft", "in_general": "The crystal is relaxed with density functional theory in a plane-wave PAW code, using revPBE, a GGA functional, with spin. DFT starts from a learned potential's guess (PET-MAD or PET-OMat) where that lies near the starting structure, and from the starting structure too where the guess goes far. A few collinear magnetic orders are tried wherever a moment survives, and the relaxation keeps the starting symmetry unless such an order lowers it. All this is at 0 K, for perfectly ordered crystals, without zero-point energy, spin–orbit coupling, a Hubbard U or long-range dispersion forces."}, "structure": {"cell": {"a": 5.986}, "sites": [["Ti", "4a", 0, 0, 0], ["Ni", "4c", 0.25, 0.25, 0.25], ["Sn", "4b", 0.5, 0.5, 0.5]], "relaxed_in": "revPBE", "starting_structure": "a calculated one from the Materials Project", "before_relaxation": {"space_group": "F-43m", "cell": {"a": 5.907}, "sites": [["Ti", "4a", 0, 0, 0], ["Ni", "4c", 0.25, 0.25, 0.25], ["Sn", "4b", 0.5, 0.5, 0.5]]}}, "values": {"volume_Å3_per_atom": 17.88, "density_g_per_cm3": 6.97, "formation_energy_eV_per_atom": -0.511, "band_gap_eV": 0.45, "least_direct_gap_eV": 1.19, "magnetic_order": "none"}, "notes_on_the_results": {"notes": ["Relaxed TiNiSn: space group F-43m, 3 atoms in the primitive cell, 17.88 Å³ per atom, 6.97 g/cm³", "Neighbours: Ti has 4 Ni at 2.59 Å and 6 Sn at 2.99 Å. Ni has 4 Sn at 2.59 Å and 4 Ti at 2.59 Å. Sn has 4 Ni at 2.59 Å and 6 Ti at 2.99 Å.", "Formation energy: −0.511 eV per atom, from hcp Ti (space group P6_3/mmc), ferromagnetic fcc Ni (space group Fm-3m) and grey Sn (space group Fd-3m).", "Magnetism: no moments survive from a start with parallel spins.", "Band gap (revPBE): 0.45 eV, indirect, from Γ to X. The least direct gap is 1.19 eV, at a point near k = (0.26, 0.16, 0). Here k is in the reciprocal axes of the conventional cell."]}, "run_times": {"this_calculation": ["revPBE single point, 3 runs (3 atoms): from 1 s (1,024 k-points) to 2 s (6×6×6 k-mesh, spin-polarised) on 4 vCPUs (AMD EPYC), summing to 4 s.", "revPBE relaxation (3 atoms, 7×7×7 k-mesh, 5 steps): 4 s on 4 vCPUs (AMD EPYC).", "revPBE single point with band energies, 3 runs (3 atoms, 432 k-points): from 2 s (bands at 35 k-points) to 3 s (bands at 21 k-points) on 4 vCPUs (AMD EPYC), summing to 8 s.", "Together these used 64 vCPU-seconds."]}}